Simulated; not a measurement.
{"formula": "Ru2IrO6", "space_group": "P321", "property": "magnetic ground state among collinear orders", "method": {"name": "r²SCAN", "program": "dft", "known_error": "On oxides and halides that come out as metals without a U in our tests, it told rightly whether a magnet has a net moment or is an antiferromagnet in 25 of 44, and gave moments to 32 of 38 that have no magnetic order. Its competing phases and elements may have used any of our builds. Put on one zero, their energies agreed within 0.13 meV per atom in nine of ten, but about one magnetic run in fifty ended in another state."}, "notes": ["The moments are spins alone, and a site's is that within a sphere whose radius is about 0.4 of its atom's shortest bond. That holds only a third to three quarters of a 4d or 5d ion's spin.", "A label such as Ru1 counts that element's sites, in the structure's order.", "The values with spin–orbit coupling rest on a further run, with no atom moved and the spins started along c. All the others leave it out.", "Without a U, r²SCAN can turn an insulating oxide or halide with moments into a metal.", "The magnetic orders were compared without spin–orbit coupling, which is strong on Ru, and can change which is lowest.", "r²SCAN can give a metal moments that are too large, or that the real one lacks, and can choose the wrong order."], "caution": "Some of these results are doubtful; see the notes after them.", "structure": {"cell": {"a": 8.675, "c": 4.314}, "sites": [["Ru", "3e", 0.3511, 0, 0], ["Ru", "3f", 0.6851, 0, 0.5], ["Ir", "1a", 0, 0, 0], ["Ir", "2d", "1/3", "2/3", 0.4932], ["O", "6g", 0.105, 0.2252, 0.2336], ["O", "6g", 0.1104, 0.5715, 0.2478], ["O", "6g", 0.2125, 0.4404, 0.7322]], "relaxed_in": "r²SCAN", "starting_structure": "a calculated one from the Alexandria database"}, "values": {"magnetic_order": "ferrimagnetic", "kind_of_order_is_decided_in_this_method": true, "net_moment_μB_per_formula_unit": 0.83, "magnetisation_T": 0.1, "site_moments_μB": {"Ru1": -0.65, "Ru2": 0.92, "Ir1": 0.18, "Ir2": 0.14, "O1": 0.06, "O3": 0.09}, "spin_polarisation_at_fermi_level_percent": -14, "with_spin_orbit": {"sizes_of_spin_moments_μB": {"Ru": {"from": 0.64, "to": 0.88}, "Ir": 0.12}, "net_spin_moment_μB_per_formula_unit": 0.69}, "without_it_on_the_same_k_points": {"sizes_of_spin_moments_μB": {"Ru": {"from": 0.64, "to": 0.92}, "Ir": 0.15}, "net_spin_moment_μB_per_formula_unit": 0.84}, "list_of_orders": [{"order": "the ground state's order (spins opposed in all of the Ru1–Ru2 pairs at 3.61 Å)", "energy_meV_per_magnetic_atom": 0}, {"order": "spins opposed in 2/3 of the Ru1–Ru2 pairs at 3.61 Å", "energy_meV_per_magnetic_atom": 16.5}, {"order": "spins opposed in 5/9 of the Ru1–Ru2 pairs at 3.61 Å", "energy_meV_per_magnetic_atom": 19.5}, {"order": "spins opposed in 4/9 of the Ru1–Ru2 pairs at 3.61 Å", "energy_meV_per_magnetic_atom": 22}]}, "ground_state": {"method": "r²SCAN", "program": "dft", "energy_above_hull_meV_per_atom": 93}, "notes_on_the_results": {"notes": ["By their coarse meshes of k-points, the list's energies can be several meV off.", "The polarisation is averaged over about 0.1 eV, and is negative since it favours the minority spin.", "Another structure of this formula, one from our own calculations in space group P4_2/mnm, lies 93 meV per atom below the crystal.", "Spins are opposed in all of the Ru1–Ru2 pairs at 3.61 Å and in none of the Ru1–Ru1 pairs at 4.31 Å.", "This is the lowest state found from 62 collinear starts. The list's distances and energies, per Ru, are from rougher runs with fewer k-points, on the structure relaxed from parallel spins. Some spins of a parallel start turned over by themselves, so there is no relaxed parallel state to compare with. The list leaves out further states, from +26 up.", "Spin–orbit coupling takes the ground state's density of states at the Fermi level from 0.36 to 0.46 per eV per atom."]}}